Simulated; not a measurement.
{"formula": "Ti4Cu3Zn2", "space_group": "C2/m", "property": "Bader charges", "method": {"name": "r²SCAN, with Bader's analysis of the density", "program": "our DFT code", "known_error": "In our tests on over 100 crystals, our DFT code's and VASP's mean charges of an element differed by 0.01 e in the median, and by about 0.3 e at most, in perchlorates, where our DFT code's match a calculation with all the electrons."}, "notes": ["Sites are numbered by element in the order of the structure's list, and are given only where an element's atoms differ by 0.05 e or more.", "A Bader charge is not an oxidation state: in a salt it's usually smaller, and in an alloy it also counts how the atoms share the space.", "Our own script averages the atoms' charges, and gives any maximum of the density on a bond between two like atoms of a non-metal or metalloid to those atoms.", "Electrons between the atoms, as in an electride, count as an atom's unless the density has a maximum there.", "The remaining notes are on the crystal's structure and ground state.", "r²SCAN can give a metal moments that are too large, or that the real one lacks, and can choose the wrong order."], "values": {"mean_charges_e": {"Ti": 1.07, "Cu": -0.92, "Zn": -0.76}, "charges_of_unlike_sites_e": {"Ti1": 1.1, "Ti2": 1.03, "Cu1": -1.16, "Cu2": -0.79}, "mean_basin_volumes_Å3": {"Ti": 11.7, "Cu": 16.4, "Zn": 16.8}}, "structure": {"cell": {"a": 8.651, "b": 4.024, "c": 7.971, "beta": 110.92}, "sites": [["Ti", "4i", 0.0236, 0, 0.3378], ["Ti", "4i", 0.341, 0, 0.1093], ["Cu", "2a", 0, 0, 0], ["Cu", "4i", 0.3457, 0, 0.448], ["Zn", "4i", 0.3083, 0, 0.7542]], "relaxed_in": "r²SCAN", "starting_structure": "a calculated one from the Alexandria database"}, "ground_state": {"method": "r²SCAN", "program": "our DFT code", "energy_above_hull_meV_per_atom": 63, "magnetic_order": "antiferromagnetic"}, "run_times": {"this_property": ["Our DFT code, r²SCAN single point with Bader charges (18 atoms, 400 k-points, spin-polarised): 79 s on 16 vCPUs (AMD EPYC)."]}}